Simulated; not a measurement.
{"step": "Rh(C2H4)(Cp)* → Rh(Cp)* + C2H4*", "abbreviations": {"Cp": "cyclopentadienyl, C5H5"}, "face": "Rh(211)", "about": "Part of a network of reactions for the thermal atomic layer deposition of Rh on itself. The slab was cut from the crystal at rev-vdW-DF2's lattice (a = 3.811 Å), and is 8.4 Å thick, with its lowest 50% of atoms held. It has (111) terraces three atoms wide, between (100) steps. In rev-vdW-DF2's tests of this slab with Cl, CO and an adatom, a finer k-mesh than the energies' moved an energy of adsorption by up to 0.02 eV (1.3%), a wider cell (where the site was the same) by 0.006 eV (0.4%), and more held layers by 0.03 eV (1.7%), where the percentages are of those energies' mean size. The clean slab has no moment in rev-vdW-DF2, but r²SCAN+rVV10 has a magnetic state that is 2 meV an atom lower, which isn't used.", "method": "Plane-wave PAW DFT in our DFT code. rev-vdW-DF2 made the structures and vibrations, from starts that learned potentials proposed, and r²SCAN+rVV10, optB88-vdW and RPBE are single points on those structures. optB88-vdW is close kin to rev-vdW-DF2, so their agreement shows little, and RPBE has no dispersion, so it binds large fragments too weakly. A star marks what is adsorbed. Each fragment is alone in its cell on a clean face, where a film that grows is crowded and rough. Energies are electronic, with no zero-point energy unless they say so. The slab is Rh72, with its lowest 36 atoms held, in a cell of 1.07 nm² by 25 Å, with a dipole correction. Its k-mesh is 2×2 shifted for structures and 3×3 for energies, which are extrapolated from a Gaussian smearing of 0.2 eV. Each energy had a search for lower electronic states. rev-vdW-DF2's also tested for a magnet, and the other methods have spin only where it found one. Wavenumbers are with the slab held still, so by the reduced mass the stretch of a bond to one of its atoms is too low, by up to about half where that atom is much the lighter. Reactants and products are each at their lowest found, and apart, from runs that aren't among those timed here. Atoms count as bonded within 1.22 times the sum of their covalent radii plus 0.1 Å, and hollows of different stacking aren't told apart.", "search": "The learned potential PET-MAD began 32 scans, and refined the lowest, which it also tried at 24 other places. Another learned potential climbed from 32 copies of the lowest tops. DFT tried 2 of the lowest paths, and a lower one may exist. Moves between sites and conformers are taken to be faster than the step. One calculator jumped between all these structures, which is the likely cause of any warning on its trajectory's energy.", "known_errors": ["Against 15 barriers of small molecules on Ru, Rh, Ir and NiAl, derived from measurements (three are those of functionals that match molecular beams, one of them RPBE), the mean absolute error was 0.41 eV (46% of the mean size) in rev-vdW-DF2, 0.50 (55%) in r²SCAN+rVV10, 0.35 (39%) in optB88-vdW and 0.16 (18%) in RPBE. On average rev-vdW-DF2 put the 7 from the gas 0.56 eV (77%) too low, the 5 splittings on the surface 0.29 eV (31%) too low and the 3 recombinations 0.28 eV (22%) too high. In rev-vdW-DF2, 29 differences between them of over 0.2 eV (0.87 on average) were 58% off, and 86% had the right sign. So rev-vdW-DF2 missed our pass mark (0.2 eV and 25%, with differences under 50% off and 85% right in sign). RPBE met it. Trends between faces are barely tested. No measured case had a halogen, a precursor or a large ligand, or was on Mo or a silicide.", "In all 26 whole reactions that were checked against tabulated enthalpies (of metal halides, carbonyls and RuO₄), all four methods put the way from the gaseous precursor to the film too far uphill, by a mean 1.6 to 1.9 eV a molecule (47% to 57% of the mean size). Their spread doesn't show this error, and how it's shared among the steps is unknown.", "A random 162 steps were searched again on PET-MAD alone, about three times as hard and from another seed. In rev-vdW-DF2 its top was over 0.1 eV lower (about 14% of a typical barrier) in 24, and that much higher in 11. Only 10 of the lower ones were converged saddles that lead to the products, and those were at most 0.5 eV lower.", "As a test of the program alone, VASP made r²SCAN+rVV10 single points on the same structures for 1099 steps of smaller fragments without spin. Its barriers differed from our DFT code's by a mean 0.004 eV (0.6% of their mean size), and by at most 0.03."], "outcome": "The top is a saddle that was converged on DFT's forces, with a negative curvature along its mode. DFT relaxations from its two sides gave the structures before and after it. Those could stop at 0.05 eV/Å, so either may be a shelf and no true minimum.", "top_above_the_reactants_eV": {"optB88-vdW": 0.32, "RPBE": 0.34}, "reaction_energy_eV": {"rev-vdW-DF2": -0.78, "r²SCAN+rVV10": -0.85, "optB88-vdW": -0.73, "RPBE": -0.93, "range": "0.20 eV, 24% of their mean size (0.12 eV without RPBE)", "signs": "agree"}, "rates": {"about": "By transition-state theory, at kT/h over the highest in free energy of the top and the two sides, with no tunnelling, diffusion or count of equivalent paths. Where two fragments meet, a constant is per site, and is to be multiplied by both coverages. The adsorbate's atoms vibrate harmonically on a rigid slab, with imaginary modes and those under 50 cm⁻¹ raised to that, which understates the entropy of what is loosely bound.", "°C": [200, 300, 400], "forward": {"rev-vdW-DF2_zero_point_change_to_the_top_eV": -0.11, "rev-vdW-DF2_prefactor_over_the_top_at_300_°C_per_s": "1.3e+13", "log10_rate_constant_per_s": {"rev-vdW-DF2": [10.9, 11.3, 11.7], "r²SCAN+rVV10": [10.9, 11.4, 11.7], "optB88-vdW": [10.8, 11.3, 11.6], "RPBE": [10.6, 11.1, 11.4], "range": [0.3, 0.3, 0.3], "range_without_RPBE": [0.1, 0.1, 0.1]}}, "backward": {"rev-vdW-DF2_zero_point_change_to_the_top_eV": -0.08, "rev-vdW-DF2_prefactor_over_the_top_at_300_°C_per_s": "7.6e+12", "log10_rate_constant_per_s": {"rev-vdW-DF2": [2.1, 4.0, 5.4], "r²SCAN+rVV10": [1.3, 3.4, 4.8], "optB88-vdW": [2.5, 4.3, 5.6], "RPBE": [0.1, 2.4, 4.0], "range": [2.4, 1.9, 1.6], "range_without_RPBE": [1.2, 0.9, 0.8]}}}, "in_rev-vdW-DF2": {"apart": {"Rh(C2H4)(Cp)*": "Rh to 5 Rh; C to 1 Rh (×4)", "Rh(Cp)*": "Rh to 5 Rh; C to 1 Rh (×4)", "C2H4*": "C to 2 Rh; C to 1 Rh"}, "along_the_path": {"before": {"eV_against_the_top_on_the_structures_mesh": -0.13, "parting_Rh1–C2_Å": 2.13, "bonded": "Rh to 5 Rh; C to 2 Rh; H to 1 Rh; C to 1 Rh (×2)"}, "top": {"eV_against_the_top_on_the_structures_mesh": 0.0, "parting_Rh1–C2_Å": 2.33, "bonded": "Rh to 5 Rh; C to 1 Rh (×3); C to 2 Rh; H to 1 Rh"}, "after": {"eV_against_the_top_on_the_structures_mesh": -0.23, "parting_Rh1–C2_Å": 2.93, "bonded": "Rh to 5 Rh; C to 1 Rh (×3); C to 2 Rh; H to 1 Rh"}}, "at_the_top": {"bonds_to_the_slab_Å": {"Rh1–Rh(s)": [2.59, 2.66, 2.68, 2.68, 2.7], "C2–Rh(s)": [2.37], "C5–Rh(s)": [2.13, 2.29], "H6–Rh(s)": [1.88], "C8–Rh(s)": [2.14], "C16–Rh(s)": [2.17]}, "own_bonds_Å": {"Rh1–C2": 2.33, "C2–C5": 1.45, "C5–H6": 1.16, "C8–C10": 1.44, "Rh1–C12": 2.4, "C10–C12": 1.41, "Rh1–C14": 2.14, "C12–C14": 1.45, "C8–C16": 1.48, "C14–C16": 1.47}, "bader_charge_e": -0.21, "bader_charges_e": {"Rh1": 0.17, "C2": -0.14, "C5": -0.19, "C8": -0.13, "C10": -0.03, "C12": -0.09, "C14": -0.09, "C16": -0.1}, "work_function_eV": {"clean": 5.15, "with_it": 4.26}, "d_band_centre_of_the_bonded_atoms_when_clean_eV": -1.71, "largest_move_of_a_slab_atom_Å": 0.15, "wavenumbers_cm-1": "82i 66 80 103 108 144 147 167 173 192 295 310 343 389 541 573 602 639 706 731 764 783 808 836 846 865 898 925 954 1008 1017 1050 1067 1108 1144 1209 1256 1280 1350 1355 1363 1394 2327 2877 2972 3008 3045 3057 3063 3096 3112", "structure_Å": "Rh1 0.00 0.00 0.85; C2 1.21 -1.73 1.84; H3 2.19 -1.40 1.48; H4 0.87 -1.23 2.76; C5 0.99 -3.17 1.79; H6 1.97 -3.78 1.82; H7 0.28 -3.62 2.50; C8 -3.38 0.98 1.90; H9 -4.42 1.16 2.26; C10 -2.39 2.01 1.99; H11 -2.59 3.08 1.86; C12 -1.15 1.46 2.36; H13 -0.29 2.05 2.68; C14 -1.32 0.03 2.54; H15 -0.82 -0.55 3.32; C16 -2.70 -0.30 2.16; H17 -3.23 -1.14 2.62; Rh(s) -0.93 0.84 -1.42; Rh(s) 1.17 -0.86 -1.41; Rh(s) 1.50 1.67 -0.66; Rh(s) -0.18 -2.57 0.11; Rh(s) -2.38 -0.92 0.10; Rh(s) 1.87 -4.35 0.03; Rh(s) -4.41 0.80 0.03"}}, "doubts": ["Some of these results are doubtful; see the notes after them."], "notes_on_the_results": {"doubts": ["Rh(C2H4)(Cp)* has a ring that lies on the slab, and holds its Rh by only one carbon, so it's well on the way to splitting.", "Rh(Cp)* has a ring that lies on the slab, and holds its Rh by only one carbon, so it's well on the way to splitting."]}, "run_times": ["a search for a fragment's poses with the learned potential PET-MAD (89 atoms): 980 s on 16 vCPUs (AMD EPYC).", "a search for a step's saddles with the learned potential PET-MAD (89 atoms): 2,052 s on 16 vCPUs (AMD EPYC).", "rev-vdW-DF2 search for a saddle and its ends in our DFT code, with the learned potential PET-MAD choosing the steps, 4 runs (89 atoms): 262 to 1,972 s each on 16 vCPUs (AMD EPYC, Intel Xeon).", "rev-vdW-DF2 relaxation of a slab in our DFT code (72 atoms): 34 s on 16 vCPUs (AMD EPYC).", "rev-vdW-DF2 single point on a slab in our DFT code, with a search for lower electronic states, 3 runs (72 to 89 atoms): 25 to 663 s each on 16 vCPUs (AMD EPYC, Intel Xeon).", "r²SCAN+rVV10 single point on a slab in our DFT code, with a search for lower electronic states, 2 runs (72 to 89 atoms): 122 to 284 s each on 16 vCPUs (AMD EPYC).", "optB88-vdW single point on a slab in our DFT code, with a search for lower electronic states, 2 runs (72 to 89 atoms): 38 to 88 s each on 16 vCPUs (AMD EPYC, Intel Xeon).", "RPBE single point on a slab in our DFT code, with a search for lower electronic states, 2 runs (72 to 89 atoms): 29 to 48 s each on 16 vCPUs (AMD EPYC).", "searches for saddles and their ends with a learned potential, and not DFT (89 atoms): 49 s on one shared H100.", "rev-vdW-DF2 force constants of an adsorbate by finite differences in our DFT code, 3 runs (89 atoms): 633 to 1,045 s each on 16 vCPUs (AMD EPYC, Intel Xeon)."]}